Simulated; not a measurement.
{"formula": "CoSb3", "space_group": "Im-3", "property": "the band gap in LAK, TASK, mTASK or HLE17, semilocal stand-ins for a hybrid", "method": {"name": "a meta-GGA made for gaps, starting from the crystal as relaxed in r²SCAN", "program": "VASP 6.6.1", "settings": {"functional": "HLE17"}, "run_in": "HLE17", "in_general": "Each meta-GGA is self-consistent on the ground state's structure and magnetic order, without spin–orbit coupling. In our tests against measured gaps, mean errors for s–p semiconductors and wide-gap insulators were: TASK +0.1 and −0.5 eV, mTASK +0.4 and +0.5, LAK −0.2 and −2.4, HLE17 −0.3 and −1.7, and r²SCAN −0.6 and −2.5. All were low for oxides with empty d shells, and TASK averaged −0.7 in oxides and fluorides. VASP gives the levels, and our own scripts find the band edges. Any check in GPAW calls Libxc through a wrapper of our own for LAK and HLE17, and makes some of its PAW files afresh.", "caveats": ["HLE17's authors scaled its exchange and correlation empirically, partly to match semiconductors' measured band gaps, and this crystal may have been among those used."]}, "values": {"band_gap_in_HLE17_in_eV": 0, "excess_of_the_least_direct_gap_over_the_band_gap_in_HLE17_in_eV": null}, "structure": {"cell": {"a": 9.056}, "sites": [["Co", "8c", 0.25, 0.25, 0.25], ["Sb", "24g", 0, 0.1586, 0.334]], "relaxed_in": "r²SCAN", "starting_structure": "a measured one from the Crystallography Open Database"}, "notes_on_the_results": {"notes": ["Band gap in HLE17, by VASP, on the structure that r²SCAN gave: none, or under 0.05 eV, as the valence and conduction bands touch or nearly do. Both edges are at Γ. The bands cross or nearly do, for instance at Γ. It was run without spin, as the ground state has no moments, so a gap that needs moments, as a Mott insulator's does, would be missed.", "Band gap in r²SCAN itself, by our DFT code in the ground state: 0.43 eV, direct, at Γ."]}, "run_times": {"this_calculation": ["VASP, HLE17 ground state and band-edge search (16 atoms, 4×4×4 k-mesh): 18 min on 16 vCPUs (AMD EPYC)."]}}